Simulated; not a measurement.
{"formula": "K3AlF6", "space_group": "I4/m", "property": "formation and cohesive energy", "units": {"formation energy": "eV per atom", "cohesive energy": "eV per atom"}, "notes": ["These energies are for 0 K, without zero-point motion, and without spin–orbit coupling unless their method names it.", "The starting structure is a calculated one from the Materials Project, with 50 atoms in the primitive cell.", "This is β-K₃AlF₆, which is stable only when hot. The form at room temperature is a far larger superstructure, with other rotations of the AlF₆ octahedra.", "A method without structure_from relaxed the crystal itself. Its time sums all of its runs on this crystal, with any search of magnetic orders. A method with structure_from starts from that ground state, whose runs its time leaves out, and so does one with relaxed_again_from, which then relaxes the crystal by its own method. Runs on elements and free atoms, which many crystals share, are mostly left out too. Machines differ, so like runs' times can differ severalfold. K-points are counted before symmetry."], "calculated": {"learned potentials": [{"method": "MACE-MPA-0 (a learned potential that was trained on PBE), at its own relaxed structure and not DFT's", "program": "UPET 0.3.1; MACE 0.3.16; ASE 3.30", "values": {"formation energy": -3.158}, "vCPU_hours": 0.42, "longest_run": "The learned potentials MACE-MPA-0, PET-MAD, PET-OMat and PET-OMATPES, relaxation in each (32 atoms): 52 s on 4 vCPUs (Intel Xeon)", "time_is_shared_with": ["PET-MAD", "PET-OMATPES", "PET-OMat"]}, {"method": "PET-MAD (a learned potential that was trained on r²SCAN), at its own relaxed structure and not DFT's", "program": "UPET 0.3.1; MACE 0.3.16; ASE 3.30", "values": {"formation energy": -3.456}, "vCPU_hours": 0.42, "longest_run": "The learned potentials MACE-MPA-0, PET-MAD, PET-OMat and PET-OMATPES, relaxation in each (32 atoms): 52 s on 4 vCPUs (Intel Xeon)", "time_is_shared_with": ["PET-OMATPES", "PET-OMat", "MACE-MPA-0"]}, {"method": "PET-OMat (a learned potential that was trained on PBE), at its own relaxed structure and not DFT's", "program": "UPET 0.3.1; MACE 0.3.16; ASE 3.30", "values": {"formation energy": -3.161}, "vCPU_hours": 0.42, "longest_run": "The learned potentials MACE-MPA-0, PET-MAD, PET-OMat and PET-OMATPES, relaxation in each (32 atoms): 52 s on 4 vCPUs (Intel Xeon)", "time_is_shared_with": ["PET-MAD", "PET-OMATPES", "MACE-MPA-0"]}, {"method": "PET-OMATPES (a learned potential that was trained on r²SCAN), at its own relaxed structure and not DFT's", "program": "UPET 0.3.1; MACE 0.3.16; ASE 3.30", "values": {"formation energy": -3.474}, "vCPU_hours": 0.42, "longest_run": "The learned potentials MACE-MPA-0, PET-MAD, PET-OMat and PET-OMATPES, relaxation in each (32 atoms): 52 s on 4 vCPUs (Intel Xeon)", "time_is_shared_with": ["PET-MAD", "PET-OMat", "MACE-MPA-0"]}], "the local density approximation": [{"method": "LDA", "program": "our DFT code", "notes": ["Its PAW files were made for PBE, and in tests two programs' LDA formation energies typically differed by 0.01 eV per atom, and by 0.02 in oxides."], "values": {"formation energy": -3.405}, "vCPU_hours": 0.39, "longest_run": "Our DFT code, LDA single point with band energies (50 atoms, 3×3×3 k-mesh, bands at 36 k-points): 25 s on 16 vCPUs (AMD EPYC)"}], "GGAs": [{"method": "BLYP", "program": "our DFT code", "values": {"formation energy": -3.294}, "vCPU_hours": 0.41, "longest_run": "Our DFT code, BLYP single point with band energies (50 atoms, 3×3×3 k-mesh, bands at 39 k-points): 32 s on 16 vCPUs (Intel Xeon)"}, {"method": "PBE", "program": "VASP 6.6.1", "values": {"formation energy": -3.16}}, {"method": "PBE", "program": "our DFT code", "values": {"formation energy": -3.157}, "vCPU_hours": 0.29, "longest_run": "Our DFT code, PBE single point with band energies (50 atoms, 3×3×3 k-mesh, bands at 38 k-points): 18 s on 16 vCPUs (AMD EPYC)"}, {"method": "PBEsol", "program": "our DFT code", "values": {"formation energy": -3.178}, "vCPU_hours": 0.37, "longest_run": "Our DFT code, PBEsol single point with band energies (50 atoms, 3×3×3 k-mesh, bands at 26 k-points): 29 s on 16 vCPUs (AMD EPYC)"}, {"method": "PBEsol", "program": "VASP 6.6.1", "values": {"formation energy": -3.183}}, {"method": "revPBE", "program": "our DFT code", "values": {"formation energy": -3.051}, "vCPU_hours": 0.34, "longest_run": "Our DFT code, revPBE single point with band energies (50 atoms, 3×3×3 k-mesh, bands at 38 k-points): 23 s on 16 vCPUs (AMD EPYC)"}, {"method": "RPBE", "program": "our DFT code", "values": {"formation energy": -3.057}, "vCPU_hours": 0.37, "longest_run": "Our DFT code, RPBE single point with band energies (50 atoms, 3×3×3 k-mesh, bands at 38 k-points): 28 s on 16 vCPUs (Intel Xeon)"}], "GGAs with dispersion forces": [{"method": "BEEF-vdW", "program": "VASP 6.6.1", "values": {"formation energy": -3.305}}, {"method": "optB86b-vdW", "program": "VASP 6.6.1", "values": {"formation energy": -3.329}}, {"method": "optB88-vdW", "program": "VASP 6.6.1", "values": {"formation energy": -3.41}}, {"method": "PBE+D3", "program": "our DFT code", "values": {"formation energy": -3.223}, "vCPU_hours": 0.3, "longest_run": "Our DFT code, PBE+D3 single point with band energies (50 atoms, 3×3×3 k-mesh, bands at 38 k-points): 17 s on 16 vCPUs (AMD EPYC)"}, {"method": "rev-vdW-DF2", "program": "VASP 6.6.1", "values": {"formation energy": -3.304}}, {"method": "revPBE+D3", "program": "our DFT code", "values": {"formation energy": -3.17}, "vCPU_hours": 0.3, "longest_run": "Our DFT code, revPBE+D3 single point with band energies (50 atoms, 3×3×3 k-mesh, bands at 38 k-points): 22 s on 16 vCPUs (Intel Xeon)"}, {"method": "rVV10", "program": "VASP 6.6.1", "values": {"formation energy": -3.328}}, {"method": "vdW-DF-cx", "program": "VASP 6.6.1", "values": {"formation energy": -3.263}}, {"method": "vdW-DF2", "program": "VASP 6.6.1", "values": {"formation energy": -3.477}}, {"method": "vdW-DF3-opt2", "program": "VASP 6.6.1", "values": {"formation energy": -3.332}}, {"method": "BEEF-vdW, with its ensemble's spread", "program": "VASP 6.6.1", "relaxed_again_from": "r²SCAN", "uncertainty_of_the_calculation": {"formation energy": 0.25}, "values": {"formation energy": -3.305}}], "meta-GGAs": [{"method": "LAK", "program": "VASP 6.6.1", "values": {"formation energy": -3.523}}, {"method": "MS2", "program": "VASP 6.6.1", "values": {"formation energy": -3.17}}, {"method": "revTPSS", "program": "VASP 6.6.1", "notes": ["In our tests this functional took one or more elements, which it isn't run on, to energies that seem too low by over 0.1 eV per atom. A compound could do the same."], "values": {"formation energy": -3.142}}, {"method": "r²SCAN", "program": "our DFT code", "values": {"formation energy": -3.438, "cohesive energy": 4.58}, "vCPU_hours": 0.35, "longest_run": "Our DFT code, r²SCAN single point with band energies (50 atoms, 3×3×3 k-mesh, bands at 26 k-points): 21 s on 16 vCPUs (Intel Xeon)"}, {"method": "r²SCAN", "program": "VASP 6.6.1", "values": {"formation energy": -3.453, "cohesive energy": 4.57}}, {"method": "r²SCAN", "program": "ABINIT 10.8.3", "notes": ["With this program's PAW files, the formation energies of some oxides, nitrides and fluorides lay 0.04 to 0.07 eV per atom from another program's in tests."], "values": {"formation energy": -3.428}}, {"method": "r²SCAN+D3", "program": "our DFT code", "values": {"formation energy": -3.474}, "vCPU_hours": 0.47, "longest_run": "Our DFT code, r²SCAN+D3 single point (50 atoms, 3×3×3 k-mesh, spin-polarised): 27 s on 16 vCPUs (Intel Xeon)"}, {"method": "r²SCAN+D4", "program": "our DFT code", "values": {"formation energy": -3.454}, "vCPU_hours": 0.37, "longest_run": "Our DFT code, r²SCAN+D4 single point with band energies (50 atoms, 3×3×3 k-mesh, bands at 26 k-points): 23 s on 16 vCPUs (Intel Xeon)"}, {"method": "r²SCAN+rVV10", "program": "our DFT code", "values": {"formation energy": -3.479, "cohesive energy": 4.66}, "vCPU_hours": 0.44, "longest_run": "Our DFT code, r²SCAN+rVV10 single point with band energies (50 atoms, 3×3×3 k-mesh, bands at 27 k-points): 26 s on 16 vCPUs (Intel Xeon)"}, {"method": "r²SCAN-L", "program": "VASP 6.6.1", "notes": ["In our tests this functional took one or more elements, which it isn't run on, to energies that seem too low by over 0.1 eV per atom. A compound could do the same."], "values": {"formation energy": -3.289}}, {"method": "SCAN", "program": "VASP 6.6.1", "values": {"formation energy": -3.47}}], "hybrid functionals": [{"method": "B3LYP", "program": "our DFT code", "values": {"formation energy": -3.448}, "vCPU_hours": 2.1, "longest_run": "Our DFT code, B3LYP single point with band energies (50 atoms, 3×3×3 k-mesh, bands at 2 k-points): 2.2 min on 32 vCPUs (Intel Xeon)"}, {"method": "HSE06", "program": "our DFT code", "values": {"formation energy": -3.295}, "vCPU_hours": 1.5, "longest_run": "Our DFT code, HSE06 relaxation (50 atoms, 2×2×2 k-mesh, 5 steps): 1.7 min on 16 vCPUs (AMD EPYC)"}, {"method": "HSE06", "program": "VASP 6.6.1", "values": {"formation energy": -3.291}}, {"method": "HSE06+D3", "program": "our DFT code", "values": {"formation energy": -3.377}, "vCPU_hours": 1.5, "longest_run": "Our DFT code, HSE06 single point with band energies (50 atoms, 3×3×3 k-mesh, bands at 2 k-points): 95 s on 32 vCPUs (Intel Xeon)"}, {"method": "HSEsol", "program": "our DFT code", "values": {"formation energy": -3.327}, "vCPU_hours": 9.8, "longest_run": "Our DFT code, HSEsol relaxation (50 atoms, 2×2×2 k-mesh, 9 steps): 23 min on 16 vCPUs (Intel Xeon)"}, {"method": "PBE0", "program": "our DFT code", "values": {"formation energy": -3.308}, "vCPU_hours": 1.6, "longest_run": "Our DFT code, PBE0 relaxation (50 atoms, 2×2×2 k-mesh, 5 steps): 2.0 min on 16 vCPUs (Intel Xeon)"}, {"method": "r²SCAN0", "program": "our DFT code", "values": {"formation energy": -3.513}, "vCPU_hours": 1.7, "longest_run": "Our DFT code, r²SCAN0 relaxation (50 atoms, 2×2×2 k-mesh, 4 steps): 96 s on 16 vCPUs (AMD EPYC)"}, {"method": "r²SCANh", "program": "our DFT code", "values": {"formation energy": -3.469}, "vCPU_hours": 1.4, "longest_run": "Our DFT code, r²SCANh single point (50 atoms, 3×3×3 k-mesh): 78 s on 32 vCPUs (Intel Xeon)"}], "quantum Monte Carlo and coupled clusters": [{"method": "diffusion Monte Carlo", "program": "QMCPACK 4.4.0; Quantum ESPRESSO 7.5", "structure_from": "r²SCAN", "uncertainty_of_the_calculation": {"cohesive energy": 0.07}, "values": {"cohesive energy": 4.59}}]}, "without_a_value": [{"methods": ["AM05 in VASP"], "why": "It ran, and gave no value of this that we count. Its report says: Elemental F couldn't be calculated in AM05, so there is no formation energy."}, {"methods": ["OFR2 in VASP"], "why": "Our set-up doesn't run it."}, {"methods": ["AFQMC on cohesion, on r²SCAN in our DFT code"], "why": "Our set-up doesn't run it: Its cell has over 96 electrons to be walked, which is too many for the memory that a run is given here, in the larger basis that a cohesive energy needs."}, {"methods": ["the RPA on formation and cohesion, on r²SCAN in our DFT code"], "why": "Our set-up doesn't run it: For the cell of this crystal, with 50 atoms in 754 Å³, one of the RPA's runs could outlast the 20 hours on 32 vCPUs that a run is given here. The time also goes by a cell's electrons and its symmetry."}]}